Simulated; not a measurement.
{"formula": "C3H5AgOS2", "space_group": "P2_1/c", "property": "orbital make-up of the electronic states", "method": {"name": "r²SCAN+rVV10, with Löwdin's projections of the states", "program": "our DFT code", "known_error": "In our tests on 61 crystals, our DFT code and VASP agreed within 0.05 eV on a centre and 1 point on a share nine times in ten, but another choice of orbitals often changes a share by 10 to 60% of itself, and typically moves a centre by 0.1 eV, or by 0.3 for an early metal's d and 0.7 for a metal's p."}, "notes": ["Our DFT code projects the states on free atoms' orbitals, made orthogonal by Löwdin's method, and our own script averages over energy, so counts and shares are approximate.", "A shell's centre is the mean energy of the middle 80% of its filled states, over all its element's atoms, and its marks are the means around their 10% and 90% points. Its count includes its share of the bonds, so a formally empty shell has one too.", "Energies are from the valence-band top, and states are counted down to −12 eV. A shell may have gaps between its marks, so its centre is a mean and needn't be a level. Weight in a distant band can pull a mark far out, and the centre too.", "The shares of the highest filled and the lowest empty state are means over any states that are degenerate with them. Those within 0.3 eV can differ, since a flatter band nearby can outweigh that state.", "The rest of the states lies in shells that aren't named, such as most elements' outer s, or in no orbital, as between the atoms. Most metals' empty p shells aren't projected on, so their neighbours' counts and shares take in part of that weight.", "The remaining notes are on the crystal's structure and ground state.", "r²SCAN+rVV10 puts Cu's and Ag's filled d levels too high, so such a compound's gap is typically 0.6 to 1.1 eV too narrow, and can close."], "caution": "Some of these results are doubtful; see the notes after them.", "structure": {"cell": {"a": 12.277, "b": 6.184, "c": 7.672, "beta": 104.67}, "sites": [["Ag", "4e", 0.0821, 0.1237, 0.4255], ["H", "4e", 0.3173, 0.5167, 0.6404], ["H", "4e", 0.393, 0.0119, 0.9732], ["H", "4e", 0.4043, 0.6109, 0.2109], ["H", "4e", 0.4924, 0.6633, 0.0654], ["H", "4e", 0.507, 0.6817, 0.763], ["C", "4e", 0.1963, 0.6508, 0.3005], ["C", "4e", 0.3594, 0.6051, 0.5525], ["C", "4e", 0.4463, 0.7621, 0.6541], ["O", "4e", 0.2753, 0.7376, 0.433], ["S", "4e", 0.0971, 0.6665, 0.6943], ["S", "4e", 0.2014, 0.1131, 0.7432]], "relaxed_in": "r²SCAN+rVV10", "starting_structure": "a measured one from the Crystallography Open Database"}, "values": {"filled_shells": {"Ag 4d": {"electrons_per_atom": 9.8, "centre_eV": -2.94, "lower_mark_eV": -4.1, "upper_mark_eV": -1.1}, "H 1s": {"electrons_per_atom": 0.7, "centre_eV": -5.94, "lower_mark_eV": -10.0, "upper_mark_eV": -3.8}, "C 2p": {"electrons_per_atom": 2.6, "centre_eV": -6.0, "lower_mark_eV": -9.1, "upper_mark_eV": -3.8}, "O 2p": {"electrons_per_atom": 4.0, "centre_eV": -5.81, "lower_mark_eV": -9.7, "upper_mark_eV": -2.4}, "S 3p": {"electrons_per_atom": 4.3, "centre_eV": -2.84, "lower_mark_eV": -6.8, "upper_mark_eV": -0.4}}, "shares_within_0.3_eV_of_the_valence_band_top_percent": {"S 3p": 67, "Ag 4d": 27, "C 2p": 2, "O 2p": 1, "the rest": 3}, "shares_within_0.3_eV_of_the_conduction_band_bottom_percent": {"C 2p": 45, "S 3p": 24, "O 2p": 11, "Ag 4d": 2, "H 1s": 1, "the rest": 17}, "shares_of_the_highest_filled_state_percent": {"S 3p": 67, "Ag 4d": 29, "C 2p": 1, "the rest": 2}, "shares_of_the_lowest_empty_state_percent": {"C 2p": 45, "S 3p": 20, "O 2p": 11, "Ag 4d": 2, "H 1s": 1, "the rest": 21}}, "ground_state": {"method": "r²SCAN+rVV10", "program": "our DFT code", "energy_above_hull_meV_per_atom": 168, "magnetic_order": "none"}, "notes_on_the_results": {"notes": ["What a shell has below the lowest energy that is counted, as in the 2s bands of N, O and F, is left out, so its count can be short. That limit may run through a band here, so the marks and centres of H 1s may depend on it.", "The remaining notes are on the crystal's structure and ground state.", "Its volume ends 5% smaller than in the measured structure from which it began. The calculation leaves out thermal and zero-point expansion."]}, "run_times": {"this_property": ["Our DFT code, r²SCAN+rVV10 single point with density of states (48 atoms, 48 k-points, 360-point k-mesh for the density of states): 68 s on 16 vCPUs (AMD EPYC)."]}}